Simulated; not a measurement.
{"formula": "Li2TaNbO4", "space_group": "P-6m2", "property": "lattice thermal conductivity", "of": {"temperature_K": 600}, "method": {"name": "the phonons' Boltzmann equation with three-phonon, four-phonon and isotope scattering, and wave-like tunnelling between branches, on forces from r²SCAN", "program": "The DFT code, phono3py 4.13 and FourPhonon 1.3, with our own scripts for the force constants", "known_error": "In our test of r²SCAN near 300 K on 7 crystals with such strongly damped phonons, it was typically a factor of 1.4 from the measured value, and mostly too low."}, "notes": ["Ta and Nb are ordered here on sites with like surroundings, over which a real sample may mix them at random. The conductivity is the ordered model's. Scattering by disorder is left out, so the disordered alloy's may be several times lower, above all where it mixes unlike masses.", "The conductivity is a mean over directions, for the perfect lattice as it is at 0 K, whether or not that survives to this temperature.", "The force constants were fitted to the forces in 108 randomly displaced supercells, with Born charges found by perturbation theory with r²SCAN.", "The strongest bonds set the cubic forces' share, which says little of a loosely held atom.", "The carriers' medians are weighted by the heat that each mode carries, and that of the free path needn't be the product of the other two. These medians follow whichever modes still carry the heat, so more scattering can raise them.", "The carriers' speed along a direction is only its part that way, and the figures that name no direction are of the mean.", "Branches are counted from the lowest at each wavevector.", "The phonons' mesh has 1,445 wavevectors, and a listed mode's share of the heat is that of all its equivalent wavevectors together. The modes nearest Γ also stand for the longer waves that the mesh misses, so their shares, and those of the lowest frequencies, depend on the mesh. The four-phonon rates are sampled at random, so the lifetime and share of a mode that is scattered mostly that way can be far off.", "Tunnelling between branches is in the conductivity, and is left out of the shares of the heat and of the medians.", "An element's sites are numbered in the order in which the structure lists them.", "Wavevectors q are in the reciprocal axes of the conventional cell.", "The values leave out spin–orbit coupling.", "The remaining notes are on the crystal's structure and ground state.", "The gap in r²SCAN is typically 20 to 30% too narrow, by our tests."], "caution": "Some of these results are doubtful; see the notes after them.", "values": {"conductivity_W_per_m_K": 8.5, "conductivity_by_axis_W_per_m_K": {"a": 12, "b": 12, "c": 1.9}, "isotopically_pure_conductivity_W_per_m_K": 8.5, "conductivity_in_100_nm_grains_W_per_m_K": 7.4, "conductivity_by_axis_within_one_100_nm_grain_W_per_m_K": {"a": 10, "b": 10, "c": 1.3}, "frequency_below_which_heat_is_carried_in_100_nm_grains_cm-1": {"50%": 179, "90%": 307}, "percent_of_heat_by_the_lowest_three_branches_in_100_nm_grains": 42, "lattice_thermal_diffusivity_mm2_per_s": 2.1, "isochoric_heat_capacity_MJ_per_m3_K": 4.04, "heat_carriers": {"median_free_path_nm": 9.8, "median_speed_km_per_s": 3.9, "median_lifetime_ps": 2.4, "percent_of_heat_capacity_that_carries_half_the_heat": 3.7}, "heat_carriers_along_the_best_direction": {"median_speed_km_per_s": 3.3, "median_lifetime_ps": 2.2, "percent_of_heat_capacity_that_carries_half_the_heat": 2.6}, "heat_carriers_along_the_worst_direction": {"median_speed_km_per_s": 3.0, "median_lifetime_ps": 14, "percent_of_heat_capacity_that_carries_half_the_heat": 0.05}, "frequency_below_which_heat_is_carried_cm-1": {"50%": 173, "90%": 300}, "percent_of_heat_by_frequency_cm-1": {"0 to 50": 8, "50 to 100": 16, "100 to 150": 16, "150 to 200": 26, "200 to 250": 17, "250 to 300": 7, "300 to 350": 3, "350 to 400": 0, "400 to 450": 1, "450 to 500": 1, "over 500": 5}, "percent_of_heat_by_branch": {"1": 9, "2": 22, "3": 13, "4": 14, "5": 19, "6": 8, "7 to 24": 14}, "modes_that_carry_the_most_heat": [{"branch": 3, "at": "q = (1/17, 0, 0)", "equivalent_wavevectors": 6, "frequency_cm-1": 59, "speed_km_per_s": 7.1, "lifetime_ps": 9.8, "percent_of_heat": 2.6}, {"branch": 2, "at": "q = (1/17, 0, 1/5)", "equivalent_wavevectors": 12, "frequency_cm-1": 41, "speed_km_per_s": 4.2, "lifetime_ps": 15, "percent_of_heat": 2.3}, {"branch": 2, "at": "q = (1/17, 0, 0)", "equivalent_wavevectors": 6, "frequency_cm-1": 36, "speed_km_per_s": 4.5, "lifetime_ps": 17, "percent_of_heat": 1.8}, {"branch": 3, "at": "q = (1/17, 0, 1/5)", "equivalent_wavevectors": 12, "frequency_cm-1": 63, "speed_km_per_s": 6.3, "lifetime_ps": 5.1, "percent_of_heat": 1.8}, {"branch": 3, "at": "q = (0, 0, 1/5)", "equivalent_wavevectors": 2, "frequency_cm-1": 37, "speed_km_per_s": 5.6, "lifetime_ps": 31, "percent_of_heat": 1.4}, {"branch": 1, "at": "q = (1/17, 0, 1/5)", "equivalent_wavevectors": 12, "frequency_cm-1": 40, "speed_km_per_s": 4.2, "lifetime_ps": 8.8, "percent_of_heat": 1.3}, {"branch": 5, "at": "q = (3/17, 1/17, 1/5)", "equivalent_wavevectors": 24, "frequency_cm-1": 178, "speed_km_per_s": 4.6, "lifetime_ps": 4.7, "percent_of_heat": 1.2}, {"branch": 6, "at": "q = (2/17, 1/17, 1/5)", "equivalent_wavevectors": 24, "frequency_cm-1": 180, "speed_km_per_s": 7.2, "lifetime_ps": 1.9, "percent_of_heat": 1.2}], "heat_capacity_weighted_anharmonic_linewidth_percent_of_frequency": 4.9, "that_linewidth_without_four_phonon_scattering_percent": 1.9, "cubic_forces_at_classical_thermal_displacements_percent_of_harmonic": 16, "four_phonon_percent_of_heat_carrying_phonons_scattering": 20, "tunnelling_percent_of_conductivity": 3}, "structure": {"cell": {"a": 2.897, "c": 10.46}, "sites": [["Li", "2g", 0, 0, 0.2504], ["Ta", "1c", "1/3", "2/3", 0], ["Nb", "1f", "2/3", "1/3", 0.5], ["O", "2h", "1/3", "2/3", 0.3733], ["O", "2i", "2/3", "1/3", 0.1274]], "relaxed_in": "r²SCAN", "starting_structure": "a calculated one from the Open Quantum Materials Database"}, "ground_state": {"method": "r²SCAN", "program": "dft", "energy_above_hull_meV_per_atom": 0, "magnetic_order": "none"}, "notes_on_the_results": {"notes": ["The conductivity would be 37% higher without four-phonon scattering, and 1% lower in the relaxation-time approximation.", "Our own correction for the longest sound waves, which phono3py's mesh samples poorly, gives 5% of the conductivity.", "The grains' walls are taken to scatter every phonon. The conductivity in grains includes 0.27 W/(m K) of tunnelling, which was calculated again with the walls' scattering added to the modes' widths. The values by axis within one grain include tunnelling.", "Tunnelling isn't calculated again for the mean values without four-phonon scattering and with one isotope of each element, but is held at 0.27 W/(m K).", "By the fitted force constants, the lowest optical mode at Γ is 63 cm⁻¹, moving the atoms mostly perpendicular to c, with 47% of its kinetic energy on Nb, 34% on Ta and 19% on O (14% on O1); and the lowest mode of the waves that double the cell, at A, is 38 cm⁻¹, moving the atoms mostly perpendicular to c, with 85% of its kinetic energy on Ta and 14% on O (14% on O2). Under 40 cm⁻¹ the fit can be off by tens of cm⁻¹, and can hide a weak instability. A mode can be low because its atoms are heavy, so these shares needn't show which atom is held most loosely.", "At 600 K its phonons are strongly damped. Heat then also shifts their frequencies, which is left out, and can change the value by a third or more.", "A separate calculation of its harmonic spectrum, by frozen waves, found no imaginary mode at its own wavevectors."]}, "run_times": {"this_property": ["Drawing of randomly displaced supercells: 1 s on 4 vCPUs (Intel Xeon).", "r²SCAN single point, 56 runs: from 5 s (24 atoms, 75 k-points) to 24 s (40 atoms, 24 k-points) on 16 vCPUs, summing to 12 min.", "r²SCAN single point, 56 runs: from 13 s (24 atoms, 32 k-points) to 30 s (32 atoms, 24 k-points) on 4 vCPUs (Intel Xeon), summing to 20 min.", "r²SCAN DFPT permittivity and Born charges with their ground state (8 atoms, 243 k-points, further k-points of its own for the field's response): 31 s on 4 vCPUs (Intel Xeon).", "phono3py and FourPhonon, phonon Boltzmann transport with three-phonon scattering and randomly sampled four-phonon processes, after a fit of force constants to given forces (8 atoms, 1,445 three-phonon q-points): 4.0 min on 16 vCPUs (AMD EPYC).", "Together these used 5.6 vCPU-hours."]}}